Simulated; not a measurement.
{"formula": "TiS", "space_group": "P6_3/mmc", "property": "Bader charges", "method": {"name": "r²SCAN, with Bader's analysis of the density", "program": "our DFT code", "known_error": "In our tests on over 100 crystals, our DFT code's and VASP's mean charges of an element differed by 0.01 e in the median, and by about 0.3 e at most, in perchlorates, where our DFT code's match a calculation with all the electrons."}, "notes": ["A Bader charge is not an oxidation state: in a salt it's usually smaller, and in an alloy it also counts how the atoms share the space.", "Our own script averages the atoms' charges, and gives any maximum of the density on a bond between two like atoms of a non-metal or metalloid to those atoms.", "Electrons between the atoms, as in an electride, count as an atom's unless the density has a maximum there.", "The remaining notes are on the crystal's structure and ground state.", "A real form can lie above another if it is made at high pressure or temperature. DFT can also misrank two forms, as r²SCAN puts rutile above anatase, and hcp Co above bcc."], "values": {"mean_charges_e": {"Ti": 1.47, "S": -1.47}, "mean_basin_volumes_Å3": {"Ti": 9.9, "S": 19.8}}, "structure": {"cell": {"a": 3.266, "c": 6.418}, "sites": [["Ti", "2a", 0, 0, 0], ["S", "2c", "1/3", "2/3", 0.25]], "relaxed_in": "r²SCAN", "starting_structure": "a measured one from the Crystallography Open Database"}, "ground_state": {"method": "r²SCAN", "program": "our DFT code", "energy_above_hull_meV_per_atom": 65, "magnetic_order": "none"}, "notes_on_the_results": {"notes": ["The remaining notes are on the crystal's structure and ground state.", "The crystal lies 65 meV per atom above another structure of this formula, one from the Materials Project in space group P-6m2."]}, "run_times": {"this_property": ["Our DFT code, r²SCAN single point with Bader charges (4 atoms, 4,400 k-points): 5 s on 4 vCPUs (AMD EPYC)."]}}